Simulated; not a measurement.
{"formula": "LaVO4", "space_group": "P4/nbm", "property": "Seebeck coefficient against doping and temperature", "of": {"carriers": "electrons"}, "method": {"name": "Boltzmann equation at a constant relaxation time, on HSE06's bands with spin–orbit coupling, as our own script fitted them to its levels and r²SCAN's", "program": "The DFT code and BoltzTraP2 26.3.1", "known_error": "In our only tests with gaps over 1 eV in r²SCAN, on three oxides and TiCoSb, whose gaps reach 2.2 eV, it fell short of all 14 measured coefficients, typically by a third."}, "notes": ["BoltzTraP2 interpolated the bands from 365 k-points that symmetry leaves distinct, and misses further points near the edges by about 1 meV.", "Each mass is that of one parabolic band with as many electrons and the same conductivity or Seebeck coefficient.", "The values without an axis are for grains of all orientations side by side.", "While one sign of carrier conducts, the coefficient depends on how the relaxation time changes with energy, and not on its length. The second set of values has scattering in proportion to the density of states, which in doped crystals missed measurements by more, nearly always falling short, and sometimes had the wrong sign.", "Doping only moves the Fermi level in the static crystal's bands, which is crude at 10²¹ per cm³. Phonon drag and polarons are left out, and whether the crystal can be so doped or so heated isn't calculated.", "The remaining notes are on the crystal's structure and ground state.", "In our tests on thirteen oxides of pentavalent V, the gap in r²SCAN was from 13% narrower than the measured one to 30% wider, and more often wider."], "caution": "The crystal's structure or ground state is in some doubt; see the notes after the results.", "structure": {"origin_choice": 2, "cell": {"a": 5.789, "c": 4.788}, "sites": [["La", "2a", 0.25, 0.25, 0], ["V", "2d", 0.75, 0.25, 0.5], ["O", "8m", 0.0877, 0.9123, 0.2705]], "relaxed_in": "r²SCAN", "starting_structure": "a guess, made by putting other elements into a known structure and scaling its cell"}, "values": {"net_doping_per_cm3": [1e+18, 1e+19, 1e+20, 1e+21], "seebeck_coefficient_microvolt_per_K": {"300 K": [-508, -313, -145, -57], "600 K": [-629, -432, -246, -114], "900 K": [-716, -518, -326, -164]}, "seebeck_coefficient_with_scattering_by_density_of_states_microvolt_per_K": {"300 K": [-448, -255, -100, 44], "600 K": [-553, -356, -171, -9], "900 K": [-623, -426, -232, -57]}, "seebeck_coefficient_by_axis_microvolt_per_K": {"a": {"300 K": [-506, -310, -138, -54], "600 K": [-621, -424, -238, -108], "900 K": [-707, -509, -317, -156]}, "c": {"300 K": [-512, -318, -155, -60], "600 K": [-639, -442, -256, -119], "900 K": [-727, -529, -336, -173]}}, "conductivity_over_relaxation_time_1e18_per_ohm_m_s": {"300 K": [0.024, 0.24, 2.3, 21], "600 K": [0.022, 0.22, 2.1, 15], "900 K": [0.016, 0.16, 1.5, 12]}, "conductivity_over_relaxation_time_by_axis_1e18_per_ohm_m_s": {"a": {"300 K": [0.022, 0.22, 2.0, 16], "600 K": [0.019, 0.19, 1.8, 12], "900 K": [0.013, 0.13, 1.2, 9.3]}, "c": {"300 K": [0.029, 0.29, 2.8, 29], "600 K": [0.028, 0.28, 2.7, 22], "900 K": [0.021, 0.21, 2.0, 16]}}, "fermi_level_above_the_conduction_band_bottom_eV": {"300 K": [-0.09, -0.02, 0.06, 0.24], "600 K": [-0.24, -0.12, 0.01, 0.19], "900 K": [-0.44, -0.26, -0.07, 0.13]}, "conductivity_mass_in_electron_masses": {"300 K": [1.2, 1.2, 1.2, 1.4], "600 K": [1.3, 1.3, 1.3, 1.8], "900 K": [1.8, 1.8, 1.9, 2.4]}, "seebeck_mass_in_electron_masses": {"300 K": [1.1, 1.1, 1.3, 1.9], "600 K": [1.4, 1.4, 1.5, 2.1], "900 K": [1.9, 1.9, 1.9, 2.3]}, "highest_power_factor_over_relaxation_time_1e10_W_per_m_K2_s": {"300 K": 6.7, "600 K": 20, "900 K": 31}, "doping_at_that_power_factor_per_cm3": {"300 K": 1e+21, "600 K": 1e+21, "900 K": 1e+21}, "seebeck_coefficient_at_that_power_factor_microvolt_per_K": {"300 K": -57, "600 K": -114, "900 K": -164}, "with_a_coefficient_of_at_least_100_microvolt_per_K": {"highest_power_factor_over_relaxation_time_1e10_W_per_m_K2_s": {"300 K": 5.7}, "doping_at_that_power_factor_per_cm3": {"300 K": 2e+20}, "seebeck_coefficient_at_that_power_factor_microvolt_per_K": {"300 K": -101}}, "gap_of_these_bands_eV": 4.04}, "ground_state": {"method": "r²SCAN", "program": "dft", "energy_above_hull_meV_per_atom": 69, "magnetic_order": "none"}, "notes_on_the_results": {"notes": ["The bands are r²SCAN's, corrected by a fit to HSE06's own levels at 51 k-points. Near the edges the fit misses a point that is left out of it by about 8 meV, on average.", "The bands have a gap of 4.04 eV, against a gap of 2.92 eV in r²SCAN with spin–orbit coupling. HSE06 places f bands only roughly, so these results would be unreliable if the narrow f bands of La lay near a band edge, which this calculation doesn't tell.", "Within 0.3 eV of their bottom, the conduction bands have minima at Γ (one valley) and at a point near k = (0.5, 0.5, 0.38) (2 valleys, 0.23 eV higher). Here k is in the reciprocal axes of the conventional cell. Valleys with a barrier of under 15 meV between them count as one.", "The highest power factor is sought among the dopings of 10¹⁷ to 10²¹ per cm³ that give the coefficient the carriers' own sign, and leave the Fermi level within 0.5 eV of the gap. At 300, 600 and 900 K it is still rising at one of those limits. At 300 K its coefficient is under 100 μV/K in size, so the carriers' own conduction of heat would leave a poor thermoelectric.", "The remaining notes are on the crystal's structure and ground state.", "The crystal's relaxation began in space group P2/c with 12 atoms in the primitive cell, and ended within 0.03 Å of the higher symmetry of space group P4/nbm.", "The crystal lies 69 meV per atom above another structure of this formula, one from the Materials Project in space group I4_1/amd.", "Another structure of this formula, a measured one (COD 2300278) in space group P2_1/c, lies 59 meV per atom below the crystal."]}, "run_times": {"this_property": ["r²SCAN+SOC single point with band energies, 7 runs (12 atoms, 54 k-points): from 5 s (bands at 11 k-points) to 21 s (bands at 95 k-points) on 16 vCPUs (AMD EPYC), summing to 98 s.", "Gaussian-process model of a hybrid's correction to the bands, 3 runs: 2 to 3 s each on 4 vCPUs (AMD EPYC), summing to 8 s.", "HSE06+SOC single point with band energies, 2 runs (12 atoms, 24 k-points, light settings): 44 s (bands at 22 k-points) and 55 s (bands at 18 k-points) on 16 vCPUs (AMD EPYC).", "BoltzTraP2, band interpolation and Boltzmann transport (12 atoms, 11 bands, 365 irreducible k-points): 7 s on 4 vCPUs (AMD EPYC).", "BoltzTraP2, band interpolation and search for valleys (12 atoms, 11 bands, 365 irreducible k-points): 3 s on 4 vCPUs (AMD EPYC).", "Together these used 54 vCPU-minutes."]}}